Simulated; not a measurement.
{"property": "migration barrier of a dopant or an impurity", "host": "CaF2", "host_structure": "fluorite-type", "guest": "Ta", "defect": "interstitial Ta", "charge": 2, "unpaired_electrons": 1, "choice_of_charge": "A rough first look in r²SCAN tried the charges +5, +4, +3 and +2. This one was taken as the lowest of those over part of the gap. It needn't be the stable one at a given Fermi level.", "definition": "The highest point of the lowest path that was found on which the guest can travel without end in at least one direction, counted from the defect's lowest form (a form is a relaxed local minimum), at a fixed charge and spin. As for diffusion in equilibrium, the path needn't pass through that form, though a guest that starts there has to get out of it first. The guest may take a host atom's site while that atom stays beside it (within 3.3 Å for the lowest form, unless the path has a lower one, and about 4.7 Å on the way, or 0.3 Å more in the larger cell). It leaves out the energy to form the defect, and any trapping at others.", "method": "Plane-wave PAW DFT in our DFT code, on the host's r²SCAN lattice, with the supercell fixed and all atoms free. Forms were relaxed from many starts and joined by climbing-image elastic bands, in r²SCAN at 420 eV, in 81 sites with one mean-value k-point. The search then went on from its low forms and hops in 324 sites with the Γ point. In all it took 122 relaxations and 86 bands in r²SCAN. r²SCAN's barrier is from single points on the deciding structures, at 520 eV with one mean-value k-point. HSE06's adds to each of those the change from r²SCAN to HSE06 in the 81-site cell, where both relaxed the forms and the bands. HSE06 had no search of its own. The number of unpaired electrons was held, and a path on which it changes could be lower. A charged cell has a uniform background, and no correction, which would nearly cancel in a barrier. There is no zero-point, thermal, spin–orbit or added dispersion term.", "known_errors": "Against measured barriers of interstitials, r²SCAN missed 13 in covalent semiconductors, mostly silicon, by 0.11 eV on average (at worst 0.75 too low); 5 of H, Li and He in TiO₂, SnO₂ and In₂O₃ by 0.42 eV on average (at worst 1.15 too low); and 10 loosely measured ones, most in nitrides, by 0.43 eV on average (at worst 1.15 too low). HSE06 did about as well. None was of a halogen or in HfO₂, ZrO₂ or Al₂O₃, and a measured barrier can include trapping or be along a harder direction. The search can miss a lower form or path. A second one, with other random starts and twice the effort, moved 3 of 97 barriers by over 0.1 eV. VASP, on the same structures, came within 0.02 eV of 18 r²SCAN barriers of closed-shell defects in hosts with a gap, on average, and 0.11 at worst.", "migration_barrier_eV": {"r2SCAN": 2.92, "HSE06": 2.97}, "r2SCAN_barrier_is_for_travel": "in all three dimensions", "directions": {"about": "These are r²SCAN's as relaxed, and those by extent count from form A. Directions and planes are in the conventional cell, and stand for their equivalents, which together may span more dimensions than one path does. All but the lowest had a lighter search, and so are upper bounds.", "r2SCAN_barriers_by_extent_of_travel_eV": {"in all three dimensions": 2.92}}, "path": {"about": "Structures and energies here are r²SCAN's as relaxed, before the final single points, and energies count from form A. A letter stands for all of a form's copies by symmetry, and a hop may be taken either way. Up to five of the lowest forms are listed, with those on the path. Other atoms than those named may lie well off their sites.", "forms": {"A": {"r2SCAN_energy_eV": 0.0, "is": "Ta between the sites. Nearest to the guest are 8 F at 2.21 Å."}, "B": {"r2SCAN_energy_eV": 0.82, "is": "Ta 0.8 Å from a site of Ca, with a displaced Ca atom 3.2 Å from it. Nearest to the guest are 5 F at 1.99 to 2.14 Å."}, "C": {"r2SCAN_energy_eV": 1.09, "is": "Ta between the sites, with a displaced Ca atom 3.2 Å from it. Nearest to the guest are 4 F at 1.98 Å."}, "D": {"r2SCAN_energy_eV": 1.14, "is": "Ta on a site of Ca, with a displaced Ca atom 2.8 Å from it. Nearest to the guest are 8 F at 2.21 to 2.34 Å and 1 Ca at 2.75 Å."}, "E": {"r2SCAN_energy_eV": 1.26, "is": "Ta 0.6 Å from a site of Ca, with a displaced Ca atom 3.0 Å from it. Nearest to the guest are 6 F at 2.07 to 2.27 Å."}}, "hops": [{"hop": 1, "between": ["C", "A"], "largest_moves": "Ca by 2.0 Å and Ta by 1.7 Å", "r2SCAN_energies_along_it_eV": [1.09, 1.25, 1.57, 2.17, 1.54, 0.18, 0.0]}, {"hop": 2, "between": ["E", "C"], "largest_moves": "F by 0.6 Å, Ta by 0.6 Å and F by 0.5 Å", "r2SCAN_energies_along_it_eV": [1.26, 1.29, 1.29, 1.34, 1.09]}, {"hop": 3, "between": ["D", "E"], "largest_moves": "Ta by 0.5 Å, F by 0.5 Å and F by 0.5 Å", "r2SCAN_energies_along_it_eV": [1.14, 1.22, 1.31, 1.28, 1.26]}, {"hop": 4, "between": ["D", "D"], "largest_moves": "Ca by 3.7 Å", "r2SCAN_energies_along_it_eV": [1.14, 1.29, 1.65, 1.93, 2.01, 2.76, 2.92, 2.31, 1.41, 1.14], "is_the_highest": true, "its_moments_or_occupations_change_on_the_way": true}], "a_sequence_of_hops_that_repeats": [1, 2, 3, 4, 3, 2, 1], "at_the_highest_saddle": "Nearest to the guest are 7 F at 2.02 to 2.34 Å."}, "r2SCAN_as_relaxed_by_sites_in_the_supercell_eV": {"81": 3.12, "324": 2.92, "81, for the larger cell's form and saddle": 3.12}, "structures": {"about": "The cells are the host's r²SCAN ones. The atoms are those within 4.5 Å of the guest, in Å from it, as r²SCAN relaxed them. The saddle needn't lie beside the lowest form.", "space_group": "Fm-3m (225)", "conventional_cell_ang": [[5.439, 0.0, 0.0], [0.0, 5.439, 0.0], [0.0, 0.0, 5.439]], "supercell_ang": [[0.0, 0.0, 16.316], [16.316, 0.0, 0.0], [0.0, 16.316, 0.0]], "lowest_form": ["Ta 0.00 0.00 0.00", "F -1.26 -1.29 1.29", "F -1.26 1.29 -1.29", "F 1.26 -1.29 -1.29", "F -1.26 -1.29 -1.29", "F -1.26 1.29 1.29", "F 1.26 -1.29 1.29", "F 1.26 1.29 -1.29", "F 1.26 1.29 1.29", "Ca -2.93 0.00 0.00", "Ca 2.93 0.00 0.00", "Ca 0.00 0.00 2.99", "Ca 0.00 0.00 -2.99", "Ca 0.00 2.99 0.00", "Ca 0.00 -2.99 0.00"], "highest_saddle": ["Ta 0.00 0.00 0.00", "F 1.68 -0.44 1.04", "F 0.78 -1.71 -0.93", "F 0.87 1.70 -0.92", "F 0.28 1.54 1.51", "F -1.72 1.31 -0.43", "F -0.49 -1.70 1.34", "F -1.86 -1.22 -0.71", "Ca -2.27 -0.28 1.39", "Ca 2.12 0.01 -2.20", "Ca 2.19 -2.77 0.56", "Ca 2.12 2.86 0.59", "Ca -0.63 2.83 -2.18", "Ca -0.64 -2.82 -2.26", "F -2.39 1.64 2.34", "F 3.48 1.38 -0.75", "F 3.49 -1.37 -0.80", "F 0.71 1.39 -3.55", "F 0.71 -1.37 -3.56", "Ca 2.20 0.02 3.30", "Ca -3.36 -0.02 -2.19", "F -2.01 1.39 -3.37", "F 3.37 1.45 1.99", "F -2.00 -1.10 3.58", "F -2.02 -1.38 -3.51", "F 0.72 -4.19 -0.80", "F 0.70 4.22 -0.76", "F 3.60 -1.43 2.05", "Ca -0.67 2.84 3.30", "Ca -0.60 -2.86 3.31"]}, "warnings_in_any_run_including_those_set_aside": {"cutoff_below_recommended": "The cutoff of 420 eV is below the recommended 500 eV.", "changed_orbitals": "An atom's p, d or f electrons moved to other orbitals or atoms between two SCF runs.", "neb_electronic_states": "The barrier may be based on energies from two different electronic states.", "changed_spin": "The magnetic moment of an atom or the cell changed by 0.5 Bohr magnetons between two SCF runs.", "neb_end_point": "The first end point is at least 1.293 eV higher than another geometry on the same side of the energy maximum, so the barrier from this end point is underestimated.", "band_order_not_read": "Two electronic states cross at the path's highest point."}, "run_times": ["a first look at one charge, with several r²SCAN relaxations side by side, in our DFT code (82 atoms): 404 s on 16 vCPUs (AMD EPYC).", "a stretch of the search, which is many r²SCAN relaxations and elastic bands, in our DFT code, 5 runs (82 atoms): 673 to 7,022 s each on 16 vCPUs (AMD EPYC).", "r²SCAN single point, in our DFT code, 2 runs (82 atoms): 17 to 44 s each on 16 vCPUs (AMD EPYC).", "a stretch of the search, which is many r²SCAN relaxations and elastic bands, in our DFT code, 2 runs (325 atoms): 5,176 to 6,561 s each on 32 vCPUs (AMD EPYC).", "r²SCAN single point, at the higher cutoff and on the finer mesh, in our DFT code, 2 runs (325 atoms): 407 to 427 s each on 16 vCPUs (AMD EPYC).", "relaxations in r²SCAN and then in HSE06, in our DFT code (82 atoms): 290 s on 16 vCPUs (AMD EPYC).", "elastic bands in r²SCAN and then in HSE06, with their ends' relaxations, in our DFT code (82 atoms): 1,931 s on 16 vCPUs (AMD EPYC).", "HSE06 single point, in our DFT code (82 atoms): 132 s on 16 vCPUs (AMD EPYC)."]}